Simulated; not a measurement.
{"formula": "Hg4Te2SeS", "space_group": "I-42m", "property": "shifts of the vibrations at Γ with pressure", "method": {"name": "harmonic modes at Γ, from force constants by displacements in r²SCAN+rVV10, in cells with 2% less and more volume, with the shape and atoms relaxed", "program": "The DFT code, with our own scripts for the modes and their slopes", "known_error": "In our only test on a metal, Sb, the slope was nearly twice the measured one, while in 14 insulators without moments, half of 62 measured slopes, all under 10 cm⁻¹ per GPa, were met within 0.4."}, "notes": ["A Grüneisen parameter is −d ln ν/d ln V, and a slope is that times the frequency over the bulk modulus, both at zero pressure and 0 K.", "Under 50 cm⁻¹ neither a Grüneisen parameter nor a slope counts as a value, since a small error in the forces can change them much.", "In our tests, two codes' Grüneisen parameters differed by up to 0.15 for lines above 170 cm⁻¹, and mostly by up to 0.4 for those from 90 to 150, and none under 90 was compared. For a line near 90 cm⁻¹ that pressure softens fast, they were −5.9 and −4.4.", "In our tests on 20 non-magnetic metals in r²SCAN, 1.5 times the k-points along each axis changed the highest line's Grüneisen parameter by 3% or less in 18, and by 10 and 14% in the other two.", "The k-points can move a metal's low modes far: in our tests a denser mesh raised one by half in one metal, and made a large imaginary one real in another.", "Wavevectors q are in the reciprocal axes of the conventional cell.", "The values leave out spin–orbit coupling."], "caution": "Some of these results are doubtful; see the notes after them.", "structure": {"cell": {"a": 6.289, "c": 12.491}, "sites": [["Hg", "8i", 0.2425, 0.2425, 0.386], ["Te", "4d", 0, 0.5, 0.25], ["Se", "2a", 0, 0, 0], ["S", "2b", 0, 0, 0.5]], "relaxed_in": "r²SCAN+rVV10", "starting_structure": "a calculated one from the Alexandria database"}, "values": {"highest_mode_slope_cm-1_per_GPa": 8.3, "highest_mode_gruneisen_parameter": 1.73, "least_gruneisen_parameter_of_modes_from_50_cm-1": 1.3, "modes": [{"frequency_cm-1": 7, "symmetry": "E", "allowed_in": "Raman and infrared", "gruneisen_parameter": null, "slope_cm-1_per_GPa": null, "kinetic_energy_and_motion": "Hg 85%"}, {"frequency_cm-1": 19, "symmetry": "E", "allowed_in": "Raman and infrared", "gruneisen_parameter": null, "slope_cm-1_per_GPa": null, "kinetic_energy_and_motion": "Hg 86%"}, {"frequency_cm-1": 21, "symmetry": "B2", "allowed_in": "Raman and infrared", "gruneisen_parameter": null, "slope_cm-1_per_GPa": null, "kinetic_energy_and_motion": "Hg 91%"}, {"frequency_cm-1": 32, "symmetry": "B1", "allowed_in": "Raman", "gruneisen_parameter": null, "slope_cm-1_per_GPa": null, "kinetic_energy_and_motion": "Hg 81%, Te 19%"}, {"frequency_cm-1": 86, "symmetry": "A1", "allowed_in": "Raman", "gruneisen_parameter": 1.6, "slope_cm-1_per_GPa": 2.8, "kinetic_energy_and_motion": "Hg 100%"}, {"frequency_cm-1": 87, "symmetry": "A2", "allowed_in": "neither Raman nor infrared", "gruneisen_parameter": 1.3, "slope_cm-1_per_GPa": 2.2, "kinetic_energy_and_motion": "Hg 100%"}, {"frequency_cm-1": 93, "symmetry": "A1", "allowed_in": "Raman", "gruneisen_parameter": 1.4, "slope_cm-1_per_GPa": 2.6, "kinetic_energy_and_motion": "Hg 100%"}, {"frequency_cm-1": 113, "symmetry": "E", "allowed_in": "Raman and infrared", "gruneisen_parameter": 2.4, "slope_cm-1_per_GPa": 5.5, "kinetic_energy_and_motion": "Te 49%, Hg 34%, Se 15%"}, {"frequency_cm-1": 113, "symmetry": "B2", "allowed_in": "Raman and infrared", "gruneisen_parameter": 2.3, "slope_cm-1_per_GPa": 5.3, "kinetic_energy_and_motion": "Te 56%, Hg 31%"}, {"frequency_cm-1": 139, "symmetry": "E", "allowed_in": "Raman and infrared", "gruneisen_parameter": 1.6, "slope_cm-1_per_GPa": 4.6, "kinetic_energy_and_motion": "Te 83%"}, {"frequency_cm-1": 139, "symmetry": "B1", "allowed_in": "Raman", "gruneisen_parameter": 2.0, "slope_cm-1_per_GPa": 5.8, "kinetic_energy_and_motion": "Te 81%, Hg 19%"}, {"frequency_cm-1": 153, "symmetry": "E", "allowed_in": "Raman and infrared", "gruneisen_parameter": 2.1, "slope_cm-1_per_GPa": 6.4, "kinetic_energy_and_motion": "Se 63%, Te 23%; stretches Hg–Se"}, {"frequency_cm-1": 154, "symmetry": "B2", "allowed_in": "Raman and infrared", "gruneisen_parameter": 1.6, "slope_cm-1_per_GPa": 5.1, "kinetic_energy_and_motion": "Se 74%, Te 20%; stretches Hg–Se"}, {"frequency_cm-1": 230, "symmetry": "E", "allowed_in": "Raman and infrared", "gruneisen_parameter": 1.97, "slope_cm-1_per_GPa": 9.2, "kinetic_energy_and_motion": "S 91%; stretches Hg–S"}, {"frequency_cm-1": 236, "symmetry": "B2", "allowed_in": "Raman and infrared", "gruneisen_parameter": 1.73, "slope_cm-1_per_GPa": 8.3, "kinetic_energy_and_motion": "S 92%; stretches Hg–S"}], "bulk_modulus_GPa": 49, "percent_change_of_axes_for_1_percent_of_volume": {"a": 0.32, "c": 0.36}}, "ground_state": {"method": "r²SCAN+rVV10", "program": "dft", "energy_above_hull_meV_per_atom": 37, "magnetic_order": "none"}, "notes_on_the_results": {"notes": ["The line at 7 cm⁻¹ would turn imaginary within the range of volume, so its slope holds only close to the relaxed crystal.", "If it's really a metal, free electrons largely hide the infrared lines.", "The lowest frequency is too near zero to tell whether the crystal would distort, since for such a vibration a real one under 20 cm⁻¹ can't be told from an imaginary one.", "Its harmonic spectrum, by frozen waves, has a mode of 14i cm⁻¹ at the zone-boundary point q = (0, 0, 1), so the crystal may distort at 0 K, and all of this is for the undistorted structure.", "The remaining notes are on the crystal's structure and ground state.", "The ground state's bands, in r²SCAN+rVV10, touch or overlap only slightly, and that functional can close a real gap."]}, "run_times": {"this_property": ["r²SCAN+rVV10 relaxation in a fixed cell, 5 runs (8 atoms, 392 k-points): from 9 s (1 step) to 15 s (2 steps) on 16 vCPUs (AMD EPYC), summing to 60 s.", "r²SCAN+rVV10 finite-difference Γ-point phonons with their ground state, 3 runs (8 atoms, 392 k-points): 5.0 to 5.7 min each on 16 vCPUs (AMD EPYC), summing to 16 min.", "Together these used 4.5 vCPU-hours."]}}